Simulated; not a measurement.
{"formula": "Pt3Te2", "space_group": "C2/c", "property": "band gap", "method": {"name": "HSE06, without phonons or spin–orbit coupling, but for the values that name the coupling", "program": "dft", "known_error": "In our tests HSE06 closed several narrow gaps, of up to 0.3 eV, and an optical one of 0.75 eV. A zero can also be false where the real crystal has a lower symmetry."}, "notes": ["The calculation keeps the crystal's symmetry, so it could miss a gap that needs orbitals or charges to order, or atoms to pair."], "caution": "The crystal's structure or ground state is in some doubt; see the notes after the results.", "structure": {"cell": {"a": 11.681, "b": 6.782, "c": 5.287, "beta": 106.84}, "sites": [["Pt", "4e", 0, 0.0989, 0.25], ["Pt", "8f", 0.1149, 0.4211, 0.1064], ["Te", "8f", 0.1521, 0.2005, 0.7079]], "relaxed_in": "r²SCAN", "starting_structure": "a calculated one from the Alexandria database"}, "values": {"band_gap_eV": 0.0, "band_gap_with_spin_orbit_eV": 0.0}, "ground_state": {"method": "r²SCAN", "program": "dft", "energy_above_hull_meV_per_atom": 106, "band_gap_eV": 0.0, "band_gap_with_spin_orbit_eV": 0.0, "magnetic_order": "none"}, "notes_on_the_results": {"notes": ["When HSE06 is made self-consistent with spin–orbit coupling, there is still no gap.", "The remaining notes are on the crystal's structure and ground state.", "Another structure of this formula, one from Alexandria in space group R32, lies 63 meV per atom below the crystal."]}, "run_times": {"this_property": ["HSE06 single point with band energies (10 atoms, 75 k-points, bands at 11 k-points): 28 s on 16 vCPUs (AMD EPYC).", "HSE06 single point (10 atoms, 75 k-points): 19 s on 16 vCPUs (AMD EPYC).", "r²SCAN+SOC single point with band energies (10 atoms, 147 k-points, with a search for the band edges over many further k-points): 40 s on 16 vCPUs (AMD EPYC).", "HSE06+SOC single point with band energies (10 atoms, 75 k-points, bands at 2 k-points): 2.9 min on 32 vCPUs (AMD EPYC).", "Together these used 1.9 vCPU-hours."]}}